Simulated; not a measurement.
{"formula": "Au2InGaO6", "space_group": "C2/c", "property": "elastic stiffness", "method": {"name": "r²SCAN, from the stresses under strains of about 1% with the atoms relaxed, at 0 K", "program": "dft", "known_error": "In our tests of r²SCAN on semiconductors and insulators without moments, the bulk modulus was typically 6% from the measured one (167 crystals), and the shear modulus 4%, mostly too high (57)."}, "notes": ["The constants are the independent ones, in Voigt's notation, with x along a and y in the plane of a and b.", "The first three moduli are a polycrystal's, as Hill's means of Reuss's and Voigt's bounds, and they give the sound speeds and the Debye temperature. The hydrostatic bulk modulus is a single crystal's, in the limit of zero pressure. The minimum conductivity is Cahill's estimate of what vibrations alone would carry in the same solid fully disordered, at high temperature, and isn't the crystal's.", "An elastically stable crystal can still have unstable vibrations.", "The values leave out spin–orbit coupling.", "The remaining notes are on the crystal's structure and ground state.", "The gap of an oxide of Zn, Cd, In or tetravalent Sn in r²SCAN is often half the real one."], "caution": "Some of these results are doubtful; see the notes after them.", "values": {"bulk_modulus_GPa": 160, "shear_modulus_GPa": 60.3, "young_modulus_GPa": 161, "poisson_ratio": 0.33, "elastically_stable": true, "elastic_constants_GPa": {"C11": 402, "C12": 136, "C13": 132, "C22": 330, "C23": 69.6, "C33": 177, "C44": 39.5, "C55": 66.6, "C66": 80.4, "C15": 79.7, "C25": 2.2, "C35": 6.1, "C46": 34.3}, "density_g_per_cm3": 9.4, "hydrostatic_bulk_modulus_GPa": 144, "bulk_modulus_bounds_GPa": [144, 176], "shear_modulus_bounds_GPa": [45.3, 75.4], "universal_anisotropy_index": 3.6, "bulk_over_shear_modulus": 2.65, "young_moduli_along_x_y_z_GPa": [195, 270, 125], "linear_compressibilities_along_x_y_z_per_TPa": [0.64, 1.83, 4.48], "longitudinal_sound_speed_km_per_s": 5.06, "transverse_sound_speed_km_per_s": 2.53, "mean_sound_speed_km_per_s": 2.84, "debye_temperature_K": 370, "minimum_lattice_thermal_conductivity_W_per_m_K": 1.1}, "structure": {"cell": {"a": 11.947, "b": 7.263, "c": 5.69, "beta": 105.08}, "sites": [["Au", "8f", 0.2474, 0.1362, 0.2535], ["In", "4e", 0, 0.8486, 0.25], ["Ga", "4e", 0, 0.3897, 0.25], ["O", "8f", 0.0779, 0.1868, 0.1329], ["O", "8f", 0.0845, 0.4175, 0.6203], ["O", "8f", 0.1807, 0.1146, 0.7338]], "relaxed_in": "r²SCAN", "starting_structure": "a calculated one from the Alexandria database"}, "ground_state": {"method": "r²SCAN", "program": "dft", "energy_above_hull_meV_per_atom": 69, "magnetic_order": "none"}, "notes_on_the_results": {"notes": ["The crystal is so anisotropic that its polycrystal's shear modulus, and what follows from that, is only a rough guide."]}, "run_times": {"this_property": ["r²SCAN relaxation in a fixed cell for the elastic constants, 9 runs (20 atoms, 80 k-points): from 5 s (1 step) to 41 s (5 steps) on 16 vCPUs, summing to 3.6 min."]}}